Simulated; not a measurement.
{"material": "amorphous SiO₂/largely crystalline HfO₂ with an oxide layer of 75% Mg and 25% Ga", "family": "dipole layers between amorphous silica and largely crystalline hafnia", "design": {"dopant": "Ga", "codopant": "Mg", "share": 75}, "added_cations_1e14_per_cm2": {"Ga": 1.81, "Mg": 5.44}, "method": "Learned potentials made this structure. NEP89 quenched the two films, and PET-MAD relaxed them, and then, with every mass set to 25 u, melted the middle of the stack at 5000 K, held it at 3200 K for 4.5 ps, cooled it to 1400 K in 9 ps and then to 100 K, and relaxed it. r²SCAN at 500 eV (PAW, Γ point, dipole correction) then relaxed it for up to 12 steps, towards 0.12 eV/Å. Atoms tagged 0 stayed where the potentials put them, and those tagged 2 moved as one body. The undoped stacks' and crystalline oxides' values were calculated beforehand in the DFT code, with the same PAW files. A threshold shift is the vacuum step of a blank, which is the same stack with a layer of HfO₂, less this stack's.", "check_against_measurements": "This method missed its check: for six elements, differences between mean shifts were 0.32 V off, where 0.25 was allowed and predicting no change gives 0.44. That supports a large change's direction, and not its size. The other quantities are unchecked. No measured shift was compared for Ga.", "limits": "There is no silicon channel, gate metal or fixed charge, and the layer was put at the interface by hand. The potentials have no explicit long-range electrostatics. PET-MAD's energies favour large dipoles more than r²SCAN's do, so it probably exaggerates differences between layers. The slab's free faces can set its gap. The melt's height is fixed by an assumed volume for each oxide, which the added thickness mostly repeats.", "note": "This is one small glass. Its step scatters from glass to glass by 0.6 to 1.2 V, depending on the layer, so only the mean of many is a prediction. A state's shares are as the DFT code divides it among the atoms, and another division would give other shares.", "zero_of_the_shifts": "The blank only adds HfO₂ to HfO₂, which should shift nothing, yet its vacuum step lies 0.26 ± 0.05 V from that of the stack with no layer, for an unknown cause. So the zero of these shifts is unsure by about that much, and those from the blank were mostly more negative than the measured ones. This layer's mean shift is negative from the blank and positive from the stack with no layer, so the calculation doesn't show which way it moves a threshold.", "threshold_shift_of_all_cells_V": {"mean": -0.257, "standard_error": 0.077, "cells": 128, "mean_from_the_stack_with_no_layer": 0.007}, "r2SCAN": {"vacuum_step_hafnia_less_silica_eV": -1.173, "slab_gap_eV": 4.209, "highest_filled_state_shares": {"O": 0.95, "Si": 0.0, "Hf": 0.04, "Mg": 0.01, "Ga": 0.0}, "lowest_empty_state_shares": {"O": 0.45, "Si": 0.01, "Hf": 0.52, "Mg": 0.02, "Ga": 0.01}, "threshold_shift_V": -0.523, "largest_force_left_eV_per_angstrom": 0.117, "dopants": {"Ga": {"effective_coordination_number": 4.08, "oxygen_bond_angstrom": 1.859, "share_of_its_oxygens_on_Si": 0.25, "share_of_its_oxygens_on_Hf": 0.62}, "Mg": {"effective_coordination_number": 4.33, "oxygen_bond_angstrom": 2.041, "share_of_its_oxygens_on_Si": 0.62, "share_of_its_oxygens_on_Hf": 0.57}}, "Si_O_Si_bridges": 42, "oxygens_on_one_Si": 12, "O_O_bonds": 0}, "structure_from_the_learned_potentials": {"cell_angstrom": [10.5, 10.5, 28.0], "elements": "O O O O O Si Si O O O O O O O Si O O Si O O O Si Si Si Si O O Si O O O Si O Si O O O O O O O Si O O O Si O Si O O Si Si O O Si O Si O O Si Si O O O Si O Si O O Si O Si O O O O Hf Hf O Hf Hf O O O O O O O O Hf O O Hf Hf O Hf O Hf Hf O O O Hf O Hf Hf O Hf O Hf O O O O Hf O Hf Hf O Hf O Hf O Hf O O O O O O O O O O O O O O O Hf Hf Hf O O Mg O Mg Ga O O Mg O O Mg Mg Ga Mg O O O O", "tags": "00010000110000011110000101110100111110010010011010111110110100111001111021121221221111122221212221111121122211212212122211121112221211222121211211111111111111111", "positions_angstrom": [[8.595, 2.858, 5.194], [7.49, 2.323, 7.504], [4.572, 2.184, 7.788], [3.998, 4.559, 12.607], [8.938, 7.068, 8.445], [7.246, 3.088, 6.095], [4.482, 1.883, 6.199], [7.182, 4.684, 6.377], [6.905, 1.335, 12.933], [5.201, 10.269, 9.022], [0.291, 10.341, 7.858], [3.583, 8.041, 5.742], [9.866, 8.601, 6.152], [5.073, 6.066, 6.306], [10.054, 2.414, 5.796], [0.48, 4.834, 12.0], [5.521, 1.78, 10.592], [4.718, 1.351, 9.22], [5.895, 4.425, 10.617], [5.875, 2.416, 5.515], [7.478, 7.368, 6.343], [3.532, 6.531, 6.346], [8.811, 2.454, 8.426], [3.481, 7.684, 11.758], [6.568, 6.095, 6.88], [8.344, 3.536, 9.559], [3.184, 0.862, 9.668], [5.579, 0.918, 12.032], [2.935, 6.519, 7.866], [3.377, 4.778, 9.926], [10.207, 0.818, 5.458], [3.209, 9.513, 6.329], [4.213, 0.929, 12.827], [9.989, 8.89, 11.654], [0.622, 9.555, 12.639], [3.6, 8.286, 13.269], [9.021, 1.142, 9.342], [2.65, 5.409, 5.532], [6.499, 6.269, 8.501], [7.0, 8.853, 15.077], [4.184, 0.282, 5.954], [2.167, 3.931, 6.073], [1.02, 5.879, 9.56], [8.343, 9.506, 7.971], [10.048, 2.59, 7.406], [7.691, 6.828, 9.454], [5.671, 6.499, 15.177], [9.527, 10.202, 8.868], [8.122, 5.804, 10.59], [0.786, 3.398, 5.37], [4.475, 5.043, 11.136], [0.233, 9.812, 14.243], [10.084, 9.46, 10.172], [3.28, 8.852, 10.624], [0.759, 6.143, 11.137], [2.064, 4.099, 7.707], [3.647, 9.805, 9.362], [4.635, 6.696, 11.207], [1.741, 9.798, 5.734], [7.512, 4.308, 10.732], [8.673, 8.107, 7.176], [3.147, 9.31, 7.932], [2.139, 6.733, 11.84], [5.972, 9.846, 11.731], [7.034, 8.663, 11.748], [3.262, 2.797, 5.668], [2.335, 5.307, 8.778], [7.246, 8.16, 10.244], [7.891, 3.971, 12.256], [6.886, 7.364, 14.422], [8.505, 9.251, 12.296], [0.245, 10.005, 6.268], [3.959, 2.729, 22.74], [5.2, 2.757, 19.131], [4.992, 6.272, 18.992], [1.518, 2.729, 22.8], [9.232, 0.961, 18.564], [2.667, 4.478, 22.375], [9.167, 7.978, 20.786], [1.369, 9.549, 17.161], [0.079, 6.227, 21.276], [9.208, 9.733, 22.736], [3.022, 8.252, 16.753], [2.691, 2.625, 18.386], [1.676, 10.024, 14.99], [5.218, 9.803, 19.095], [10.216, 2.706, 19.2], [9.207, 2.732, 22.738], [6.766, 2.73, 22.793], [2.666, 0.978, 22.374], [6.447, 0.98, 20.975], [7.356, 4.471, 18.057], [7.913, 4.48, 22.367], [3.726, 4.312, 18.612], [1.518, 9.726, 22.799], [0.08, 2.73, 21.27], [9.17, 0.986, 20.782], [10.168, 2.238, 15.628], [3.919, 1.153, 18.692], [10.494, 9.701, 19.131], [3.021, 5.499, 14.986], [9.794, 0.629, 14.303], [2.666, 7.977, 22.376], [8.195, 9.505, 18.082], [9.752, 6.747, 15.734], [5.329, 6.23, 21.266], [6.443, 4.48, 20.976], [7.914, 7.979, 22.368], [8.855, 2.674, 17.124], [6.582, 2.654, 17.056], [3.919, 0.98, 20.788], [0.095, 0.647, 16.983], [6.767, 6.231, 22.792], [3.96, 9.732, 22.746], [9.356, 7.979, 18.686], [3.918, 7.984, 20.789], [4.066, 8.233, 18.53], [7.916, 0.98, 22.366], [1.195, 0.979, 20.984], [0.082, 9.728, 21.269], [10.126, 6.167, 19.236], [9.344, 4.396, 18.498], [5.022, 1.074, 17.02], [5.329, 2.73, 21.267], [8.186, 6.356, 14.488], [1.356, 3.166, 15.452], [8.202, 6.861, 17.31], [1.193, 4.481, 20.989], [1.52, 6.228, 22.806], [3.962, 6.23, 22.742], [0.244, 7.913, 17.202], [6.768, 9.731, 22.794], [5.659, 8.097, 17.309], [2.697, 9.942, 18.582], [9.164, 4.486, 20.783], [3.916, 4.484, 20.786], [9.208, 6.229, 22.747], [7.297, 0.92, 15.835], [1.195, 7.974, 20.987], [6.541, 10.068, 17.134], [5.328, 9.731, 21.27], [6.262, 6.082, 17.334], [5.021, 4.421, 16.986], [6.445, 7.981, 20.977], [7.841, 10.474, 14.212], [0.465, 5.793, 14.506], [4.748, 4.589, 14.738], [1.606, 4.872, 16.129], [7.256, 1.229, 18.387], [2.382, 5.378, 17.731], [3.686, 7.334, 15.133], [6.61, 7.536, 12.823], [9.933, 8.561, 14.792], [2.074, 5.096, 13.3], [3.01, 10.159, 13.472], [7.402, 2.925, 13.721], [9.467, 4.901, 13.288], [10.261, 5.019, 16.825], [6.289, 3.413, 15.054], [10.161, 7.295, 11.502], [9.085, 3.283, 14.352]]}, "structure_after_r2SCAN": {"cell_angstrom": [10.5, 10.5, 28.0], "elements": "O O O O O Si Si O O O O O O O Si O O Si O O O Si Si Si Si O O Si O O O Si O Si O O O O O O O Si O O O Si O Si O O Si Si O O Si O Si O O Si Si O O O Si O Si O O Si O Si O O O O Hf Hf O Hf Hf O O O O O O O O Hf O O Hf Hf O Hf O Hf Hf O O O Hf O Hf Hf O Hf O Hf O O O O Hf O Hf Hf O Hf O Hf O Hf O O O O O O O O O O O O O O O Hf Hf Hf O O Mg O Mg Ga O O Mg O O Mg Mg Ga Mg O O O O", "tags": "00010000110000011110000101110100111110010010011010111110110100111001111021121221221111122221212221111121122211212212122211121112221211222121211211111111111111111", "positions_angstrom": [[8.595, 2.858, 5.194], [7.49, 2.323, 7.504], [4.572, 2.184, 7.788], [4.086, 4.465, 12.522], [8.938, 7.068, 8.445], [7.246, 3.088, 6.095], [4.482, 1.883, 6.199], [7.182, 4.684, 6.377], [7.183, 1.311, 12.745], [5.253, 10.267, 8.94], [0.291, 10.341, 7.858], [3.583, 8.041, 5.742], [9.866, 8.601, 6.152], [5.073, 6.066, 6.306], [10.054, 2.414, 5.796], [0.575, 4.771, 11.925], [5.661, 1.793, 10.499], [4.785, 1.341, 9.194], [5.919, 4.392, 10.493], [5.875, 2.416, 5.515], [7.478, 7.368, 6.343], [3.532, 6.531, 6.346], [8.811, 2.454, 8.426], [3.568, 7.653, 11.692], [6.568, 6.095, 6.88], [8.399, 3.582, 9.518], [3.277, 0.848, 9.706], [5.779, 0.981, 11.954], [2.935, 6.519, 7.866], [3.379, 4.747, 9.898], [10.207, 0.818, 5.458], [3.209, 9.513, 6.329], [4.475, 1.085, 12.842], [10.059, 8.837, 11.587], [0.744, 9.525, 12.46], [3.786, 8.315, 13.16], [9.014, 1.139, 9.348], [2.65, 5.409, 5.532], [6.499, 6.269, 8.501], [7.16, 8.915, 14.87], [4.184, 0.282, 5.954], [2.167, 3.931, 6.073], [1.038, 5.904, 9.545], [8.343, 9.506, 7.971], [10.048, 2.59, 7.406], [7.687, 6.847, 9.435], [5.873, 6.527, 15.008], [9.527, 10.202, 8.868], [8.102, 5.841, 10.586], [0.786, 3.398, 5.37], [4.518, 4.997, 11.062], [0.469, 9.929, 14.037], [10.107, 9.377, 10.097], [3.374, 8.812, 10.56], [0.853, 6.126, 11.14], [2.064, 4.099, 7.707], [3.713, 9.8, 9.333], [4.699, 6.639, 11.146], [1.741, 9.798, 5.734], [7.525, 4.328, 10.671], [8.673, 8.107, 7.176], [3.147, 9.31, 7.932], [2.226, 6.727, 11.806], [6.021, 9.887, 11.648], [7.09, 8.717, 11.649], [3.262, 2.797, 5.668], [2.335, 5.307, 8.778], [7.266, 8.221, 10.148], [7.907, 4.009, 12.187], [7.036, 7.418, 14.24], [8.577, 9.261, 12.207], [0.245, 10.005, 6.268], [4.243, 2.809, 22.449], [5.481, 2.82, 18.84], [5.262, 6.334, 18.746], [1.801, 2.808, 22.51], [9.504, 1.05, 18.264], [2.95, 4.557, 22.084], [9.451, 8.057, 20.495], [1.607, 9.637, 16.955], [0.362, 6.307, 20.985], [9.491, 9.812, 22.445], [3.264, 8.337, 16.53], [2.975, 2.697, 18.058], [1.917, 10.065, 14.778], [5.497, 9.887, 18.821], [10.505, 2.8, 18.912], [9.491, 2.812, 22.448], [7.049, 2.809, 22.502], [2.95, 1.057, 22.083], [6.73, 1.06, 20.684], [7.599, 4.524, 17.811], [8.196, 4.559, 22.076], [3.978, 4.384, 18.363], [1.801, 9.806, 22.508], [0.364, 2.809, 20.979], [9.453, 1.066, 20.492], [10.46, 2.389, 15.365], [4.195, 1.218, 18.4], [10.79, 9.777, 18.827], [3.219, 5.566, 14.824], [10.126, 0.811, 14.024], [2.95, 8.056, 22.085], [8.522, 9.588, 17.731], [9.966, 6.888, 15.483], [5.612, 6.31, 20.975], [6.726, 4.56, 20.686], [8.197, 8.058, 22.077], [9.118, 2.748, 16.88], [6.834, 2.719, 16.847], [4.203, 1.06, 20.498], [0.402, 0.782, 16.698], [7.05, 6.31, 22.501], [4.243, 9.812, 22.455], [9.624, 8.049, 18.411], [4.202, 8.063, 20.498], [4.335, 8.313, 18.272], [8.2, 1.06, 22.075], [1.478, 1.058, 20.694], [0.366, 9.807, 20.978], [10.409, 6.242, 18.953], [9.586, 4.477, 18.244], [5.301, 1.117, 16.733], [5.612, 2.809, 20.976], [8.375, 6.472, 14.264], [1.608, 3.401, 14.996], [8.448, 6.909, 17.096], [1.476, 4.56, 20.698], [1.803, 6.307, 22.516], [4.246, 6.31, 22.452], [0.514, 7.973, 16.933], [7.051, 9.81, 22.503], [5.922, 8.154, 17.078], [2.973, 10.034, 18.338], [9.448, 4.565, 20.493], [4.199, 4.563, 20.495], [9.491, 6.308, 22.457], [7.618, 0.98, 15.572], [1.478, 8.054, 20.696], [6.822, 10.121, 16.848], [5.612, 9.81, 20.98], [6.5, 6.134, 17.099], [5.24, 4.499, 16.749], [6.728, 8.06, 20.686], [8.198, 10.448, 14.023], [0.641, 5.996, 14.266], [4.912, 4.577, 14.56], [1.843, 5.009, 15.982], [7.527, 1.27, 18.131], [2.624, 5.504, 17.571], [3.881, 7.361, 14.947], [6.661, 7.559, 12.672], [10.014, 8.808, 14.659], [2.144, 4.847, 13.277], [3.383, 10.211, 13.445], [7.611, 2.868, 13.614], [9.503, 5.026, 13.114], [10.513, 5.082, 16.556], [6.476, 3.423, 14.886], [10.205, 7.235, 11.516], [9.27, 3.389, 14.184]]}, "run_times": ["melt and quench of 2 cells with the learned potential PET-MAD, 64 runs (161 atoms): 2,047 to 5,762 s each on 4 vCPUs (AMD EPYC, Intel Xeon).", "r²SCAN relaxation, 128 runs (161 atoms): 95 to 1,109 s each on 16 vCPUs (AMD EPYC, Intel Xeon).", "HSE06 single point, 4 runs (161 atoms): 437 to 727 s each on 16 vCPUs (AMD EPYC, Intel Xeon)."]}